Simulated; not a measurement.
{"material": "amorphous Sb₄₃Se₅₇", "nominal_atomic_percent": {"Sb": 43.0, "Se": 57.0}, "how_its_cells_were_made": "A learned potential (a NEP) cooled 6 melts of about 100 atoms (starting temperature 1200 K) at 0.7 to 2.1 K/ps, under 0.3 GPa, and another, PET-MAD, annealed them. VASP, in r²SCAN+rVV10 without spin, then relaxed each glass's atoms and volume at 0 K. The melts were cooled under a load, which was chosen to bring six trial glasses near their measured densities. So fast a quench leaves more disorder than a real glass has, and the composition may really crystallise or unmix.", "cells": 6, "density": {"method": "The volume that VASP's r²SCAN+rVV10 gave after the learned potential's quench.", "known_error": "It was about 4% under the measured density in 32 chalcogenide glasses and films.", "g_per_cm3": 5.3}, "thermal_conductivity": {"method": "Calculated by the harmonic theory of Allen and Feldman, in r²SCAN+rVV10 without spin, by our plane-wave PAW DFT code. That relaxed each cell's atoms again at its volume, to 0.003 eV/Å, and found its force constants by perturbation theory, at 300 eV and Γ. They were interpolated to 4×4×4 wavevectors, with the long-ranged forces of the Born charges. Those forces are left out in cell 4, where the filled and empty levels at that k-point, which may be a defect's, lie within 0.5 eV, and the levels there are smeared by 0.05 eV. A mode's diffusivity sums its couplings to the others by the heat flux, and we gave that sum's delta function a Gaussian's standard deviation of 0.32 to 0.34 meV, which is four spacings of the lower half of the modes. The modes have Bose–Einstein statistics, and the structure is frozen at every temperature. Anharmonicity, the long free paths of sound waves, any electrons' heat and a film's interfaces are left out.", "known_error": "It usually reads low, and it failed its check on changes. For about 35 chalcogenide glasses and films at room temperature, it gave a median of about 0.75 of the measured value, and 0.6 to 1.15 for eight in ten. Most bulk selenides read about 0.7, as did Ge₂Sb₂Te₅, the best-measured film, while one laboratory's films and two Te-rich glasses mostly read high. It followed the changes among bulk Ge–Ga–Se glasses, but among like tellurides it did worse than assuming none. Other temperatures are unchecked, and many such glasses soften or crystallise below 600 K.", "numerical_tests": "In tests on about ten chalcogenide cells, another k-point moved the value at 300 K by up to 4%, and the recommended 500 eV by about 1% at most. Leaving out the Born charges' forces lowered it by 2 to 6%. VASP's force constants, with our own sum, gave 7% more in one cell. Twice the atoms moved GeSe₂'s by −1 ± 3%.", "cautions": ["Some of these results are doubtful; see the notes after them."], "at_300_k_w_per_m_k": 0.195, "its_standard_error_over_the_cells": 0.008, "by_cell_at_300_k_w_per_m_k": {"1": 0.176, "2": 0.194, "3": 0.205, "4": 0.174, "5": 0.192, "6": 0.23}, "thermal_diffusivity_at_300_k_mm2_per_s": 0.148, "by_temperature_w_per_m_k": {"100 K": 0.174, "150 K": 0.186, "200 K": 0.191, "250 K": 0.194, "300 K": 0.195, "400 K": 0.197, "500 K": 0.197, "600 K": 0.198}, "notes_on_the_results": {"cautions": ["In cells 3 and 6, some interpolated modes away from Γ are imaginary, and are left out."]}}, "minimum_thermal_conductivity": {"method": "Cahill and Pohl's formula, for comparison, with the speeds of sound from Voigt's averages of VASP's r²SCAN+rVV10 elastic constants. For those a learned potential proposed how the ions follow a strain.", "known_error": "It reads high. For about 35 chalcogenides, the value at 300 K was a median 1.3 times the measured one, and 1.1 to 2.1 for eight in ten. Such cells' Young's moduli average about 14% under the measured ones, so the speeds are probably a little low.", "longitudinal_and_transverse_speeds_km_per_s": [2.3, 1.22], "at_300_k_w_per_m_k": 0.27, "at_high_temperature_w_per_m_k": 0.27}, "thermodynamics": {"method": "Our harmonic sums over the same r²SCAN+rVV10 modes of our DFT code, at constant volume.", "known_error": "They weren't checked against measurements. They leave out anharmonicity, expansion, the glass transition and the configurational entropy.", "heat_capacity_j_per_g_k": {"100 K": 0.2, "150 K": 0.227, "200 K": 0.239, "250 K": 0.245, "300 K": 0.248, "400 K": 0.252, "500 K": 0.253, "600 K": 0.254}, "vibrational_entropy_at_300_k_j_per_k_and_mole_of_atoms": 45.5, "zero_point_energy_mev_per_atom": 21.2}, "vibrations": {"method": "Our sums over the same harmonic r²SCAN+rVV10 modes and Allen–Feldman diffusivities of our DFT code, with the cells pooled. A participation ratio is 1 where all atoms share a mode's energy equally.", "known_error": "They weren't checked against measurements. In four cells of various glasses, VASP's wavenumbers agreed within about 5 cm⁻¹ (root mean square). So small a cell describes the lowest band poorly, and overstates a localised mode's participation ratio.", "columns": ["per cent of the modes", "their mean diffusivity in mm²/s", "per cent of the conductivity at 300 K", "their mean participation ratio at Γ", "per cent of the infrared intensity at Γ, by the Born charges of cells 1, 2, 3, 5 and 6"], "by_wavenumber_per_cm": {"0 to 20": [2.7, 0.518, 9.6, 0.41, 0.4], "20 to 40": [10.0, 0.313, 21.7, 0.51, 3.4], "40 to 60": [13.2, 0.221, 20.3, 0.5, 6.1], "60 to 80": [13.0, 0.162, 14.6, 0.46, 7.9], "80 to 100": [11.3, 0.127, 9.8, 0.41, 10.4], "100 to 120": [8.0, 0.093, 5.1, 0.28, 11.5], "120 to 140": [4.5, 0.068, 2.1, 0.15, 8.8], "140 to 160": [6.0, 0.067, 2.7, 0.17, 14.0], "160 to 180": [8.2, 0.084, 4.5, 0.26, 17.5], "180 to 200": [9.9, 0.084, 5.4, 0.3, 12.1], "200 to 220": [10.1, 0.06, 3.9, 0.25, 5.8], "220 to 240": [3.0, 0.022, 0.4, 0.1, 2.0], "240 to 260": [0.1, 0.002, 0.0, 0.03, 0.1]}}, "dielectric_response": {"method": "Perturbation theory in r²SCAN+rVV10 by our DFT code, on one shifted k-point, with the ions' part from the harmonic modes at Γ. One soft mode can dominate that part in a cell, so these are medians over cells 1, 2, 3, 5 and 6.", "known_error": "These weren't checked against measurements, and defect levels in a quenched cell's gap can inflate them. In 99 chalcogenide cells the electronic constant was a median 6% above that of a method in VASP, and the static one 9%. In cells 2, 3 and 6, the program warned that the k-points may be too few for this response.", "electronic_dielectric_constant": 12.4, "static_dielectric_constant": 35.1, "mean_born_charges_e": {"Sb": 3.22, "Se": -2.44}}, "notes_on_the_results": {"remarks": ["1 of the 6 melts showed Bragg peaks at first, and ended amorphous only when cooled again, faster."]}, "run_times": ["r²SCAN+rVV10 relaxation, perturbation theory with a field and Allen–Feldman sums in our DFT code, 5 runs (98 to 102 atoms): 986 to 1,353 s each on 16 vCPUs (AMD EPYC).", "r²SCAN+rVV10 relaxation, perturbation theory and Allen–Feldman sums in our DFT code (102 atoms): 1,249 s on 16 vCPUs (AMD EPYC)."]}